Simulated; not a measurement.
{"formula": "ScHfGa2", "space_group": "Amm2", "property": "plasma frequency and Fermi velocity", "method": {"name": "r²SCAN", "program": "The DFT code and BoltzTraP2 26.3.1", "known_error": "In our tests on 28 metals, its plasma frequencies missed the measured ones by 13% in the median and were mostly too high, most of all in the magnets Fe and FeSn, at 1.7 and 2.6 times the measured."}, "notes": ["BoltzTraP2 interpolated the bands from 440 irreducible k-points. The sums over the Fermi surface are at 300 K, without spin–orbit coupling. The plasma frequency is Drude's, unscreened. All electrons are taken to have one mean free path λ, which isn't calculated. Correlations that make electrons heavier are left out."], "values": {"plasma_frequency_eV": 3.82, "rms_fermi_velocity_1e5_m_per_s": 4.18, "resistivity_times_mean_free_path_1e-16_ohm_m2": 14.6, "lowest_plasma_frequency_eV": 2.59, "highest_plasma_frequency_eV": 4.96, "resistivity_times_mean_free_path_along_best_axis_1e-16_ohm_m2": 8.54, "resistivity_times_mean_free_path_along_worst_axis_1e-16_ohm_m2": 30.4}, "structure": {"cell": {"a": 3.786, "b": 3.994, "c": 10.097}, "sites": [["Sc", "2a", 0, 0, 0], ["Hf", "2b", 0.5, 0, 0.2791], ["Ga", "2a", 0, 0, 0.7245], ["Ga", "2b", 0.5, 0, 0.5587]], "relaxed_in": "r²SCAN", "starting_structure": "a calculated one from the Alexandria database"}, "ground_state": {"method": "r²SCAN", "program": "dft", "energy_above_hull_meV_per_atom": 24, "magnetic_order": "none"}, "notes_on_the_results": {"notes": ["The plasma frequency is 4.96 eV along a, 3.54 along c and 2.59 along b, with a root mean square of 3.82. On their own k-mesh, these sums have 0.61 states per eV and atom at the Fermi level.", "The resistivity times λ is 8.54 × 10⁻¹⁶ Ω m² along a, 18.0 along c and 30.4 along b, with a harmonic mean of 14.6."]}, "run_times": {"this_property": ["r²SCAN single point with band energies, 3 runs (4 atoms, 576 k-points): from 17 s (bands at 168 k-points) to 27 s (bands at 440 k-points) on 4 vCPUs (AMD EPYC), summing to 67 s.", "BoltzTraP2, band interpolation and Boltzmann transport, 2 runs (4 atoms, 4 bands): 5 s (168 irreducible k-points) and 5 s (440 irreducible k-points) on 4 vCPUs (AMD EPYC).", "Together these used 5.1 vCPU-minutes."]}}